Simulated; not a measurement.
{"formula": "AgInO2", "space_group": "R-3m", "property": "elastic stiffness", "method": {"name": "r²SCAN, from the stresses under strains of about 1% with the atoms relaxed, at 0 K", "program": "dft", "known_error": "In our tests of r²SCAN on semiconductors and insulators without moments, the bulk modulus was typically 6% from the measured one (167 crystals), and the shear modulus 4%, mostly too high (57)."}, "notes": ["The constants are the independent ones, in Voigt's notation, with x along a and y in the plane of a and b.", "The first three moduli are a polycrystal's, as Hill's means of Reuss's and Voigt's bounds, and they give the sound speeds and the Debye temperature. The hydrostatic bulk modulus is a single crystal's, in the limit of zero pressure. The minimum conductivity is Cahill's estimate of what vibrations alone would carry in the same solid fully disordered, at high temperature, and isn't the crystal's.", "An elastically stable crystal can still have unstable vibrations.", "The remaining notes are on the crystal's structure and ground state.", "r²SCAN puts Cu's and Ag's filled d levels too high, so such a compound's gap is typically 0.8 to 1.5 eV too narrow, and can close."], "caution": "Some of these results are doubtful; see the notes after them.", "structure": {"cell": {"a": 3.284, "c": 18.951}, "sites": [["Ag", "3a", 0, 0, 0], ["In", "3b", 0, 0, 0.5], ["O", "6c", 0, 0, 0.11]], "relaxed_in": "r²SCAN", "starting_structure": "a measured one from the Crystallography Open Database"}, "values": {"bulk_modulus_GPa": 127, "shear_modulus_GPa": 31.7, "young_modulus_GPa": 87.7, "poisson_ratio": 0.38, "elastically_stable": true, "elastic_constants_GPa": {"C11": 182, "C12": 75.5, "C13": 87.1, "C33": 324, "C44": 9.8, "C14": 0.4}, "density_g_per_cm3": 7.17, "hydrostatic_bulk_modulus_GPa": 122, "bulk_modulus_bounds_GPa": [122, 132], "shear_modulus_bounds_GPa": [19.6, 43.7], "universal_anisotropy_index": 6.2, "bulk_over_shear_modulus": 4.01, "young_moduli_along_x_y_z_GPa": [141, 141, 265], "linear_compressibilities_along_x_y_z_per_TPa": [3.48, 3.48, 1.22], "longitudinal_sound_speed_km_per_s": 4.86, "transverse_sound_speed_km_per_s": 2.1, "mean_sound_speed_km_per_s": 2.37, "debye_temperature_K": 288, "minimum_lattice_thermal_conductivity_W_per_m_K": 0.84}, "ground_state": {"method": "r²SCAN", "program": "dft", "energy_above_hull_meV_per_atom": 0, "magnetic_order": "none"}, "notes_on_the_results": {"notes": ["The crystal is so anisotropic that its polycrystal's shear modulus, and what follows from that, is only a rough guide."]}, "run_times": {"this_property": ["r²SCAN relaxation in a fixed cell for the elastic constants, 4 runs (4 atoms, 1,323 k-points): from 11 s (3 steps) to 30 s (4 steps) on 16 vCPUs, summing to 86 s.", "r²SCAN relaxation in a fixed cell for the elastic constants (4 atoms, 1,323 k-points, 1 step): 15 s on 4 vCPUs (AMD EPYC).", "Together these used 24 vCPU-minutes."]}}